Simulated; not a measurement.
{"formula": "NiV2O6", "space_group": "Pbcn", "property": "shifts of the vibrations at Γ with pressure", "method": {"name": "harmonic modes at Γ, from force constants by displacements in r²SCAN+U, in cells with 2% less and more volume, with the shape and atoms relaxed, in the same magnetic order", "program": "The DFT code, with our own scripts for the modes and their slopes", "known_error": "We haven't tested a magnet's slopes against measurement, but in 14 insulators without moments, half of 62 measured slopes, all under 10 cm⁻¹ per GPa, were met within 0.4."}, "notes": ["A Grüneisen parameter is −d ln ν/d ln V, and a slope is that times the frequency over the bulk modulus, both at zero pressure and 0 K.", "In our tests, two codes' Grüneisen parameters differed by up to 0.15 for lines above 170 cm⁻¹, and mostly by up to 0.4 for those from 90 to 150, and none under 90 was compared. For a line near 90 cm⁻¹ that pressure softens fast, they were −5.9 and −4.4.", "Polar modes are taken at their transverse frequencies.", "The remaining notes are on the crystal's structure and ground state.", "In our tests on oxides of divalent Mn or Ni, the gap in r²SCAN with a U was mostly too narrow, by up to 1.8 eV.", "r²SCAN+U can choose the wrong magnetic order, or give one to a crystal that really has none."], "caution": "The crystal's structure or ground state is in some doubt; see the notes after the results.", "structure": {"cell": {"a": 13.381, "b": 5.531, "c": 4.788}, "sites": [["Ni", "4c", 0, 0.1622, 0.25], ["V", "8d", 0.1618, 0.319, 0.7441], ["O", "8d", 0.0829, 0.1254, 0.9004], ["O", "8d", 0.0966, 0.3944, 0.4389], ["O", "8d", 0.2463, 0.367, 0.0913]], "relaxed_in": "r²SCAN+U (U = 2.4 eV on Ni and 1 eV on V)", "starting_structure": "a calculated one from the Materials Cloud three-dimensional crystals database, as copied in the data set Massive Atomic Diversity"}, "values": {"highest_mode_slope_cm-1_per_GPa": 2.5, "highest_mode_gruneisen_parameter": 0.46, "least_gruneisen_parameter_of_modes_from_50_cm-1": -0.13, "modes": [{"frequency_cm-1": 70, "symmetry": "Au", "allowed_in": "neither Raman nor infrared", "gruneisen_parameter": 7.7, "slope_cm-1_per_GPa": 3.2, "kinetic_energy_and_motion": "Ni 36%, O 33%, V 31%"}, {"frequency_cm-1": 87, "symmetry": "B3g", "allowed_in": "Raman", "gruneisen_parameter": 2.9, "slope_cm-1_per_GPa": 1.5, "kinetic_energy_and_motion": "V 69%, O 30%"}, {"frequency_cm-1": 107, "symmetry": "Ag", "allowed_in": "Raman", "gruneisen_parameter": 1.1, "slope_cm-1_per_GPa": 0.7, "kinetic_energy_and_motion": "V 59%, O 39%"}, {"frequency_cm-1": 121, "symmetry": "B3u", "allowed_in": "infrared", "gruneisen_parameter": 1.6, "slope_cm-1_per_GPa": 1.1, "kinetic_energy_and_motion": "Ni 49%, O 26%, V 25%"}, {"frequency_cm-1": 138, "symmetry": "B2u", "allowed_in": "infrared", "gruneisen_parameter": 2.5, "slope_cm-1_per_GPa": 2.0, "kinetic_energy_and_motion": "V 59%, Ni 25%, O 16%"}, {"frequency_cm-1": 151, "symmetry": "B1g", "allowed_in": "Raman", "gruneisen_parameter": 3.8, "slope_cm-1_per_GPa": 3.4, "kinetic_energy_and_motion": "V 52%, O 37%"}, {"frequency_cm-1": 156, "symmetry": "B2g", "allowed_in": "Raman", "gruneisen_parameter": 1.6, "slope_cm-1_per_GPa": 1.5, "kinetic_energy_and_motion": "V 46%, O 27%, Ni 26%"}, {"frequency_cm-1": 159, "symmetry": "B3g", "allowed_in": "Raman", "gruneisen_parameter": 2.3, "slope_cm-1_per_GPa": 2.1, "kinetic_energy_and_motion": "Ni 50%, V 30%, O 20%"}, {"frequency_cm-1": 171, "symmetry": "B2g", "allowed_in": "Raman", "gruneisen_parameter": 1.32, "slope_cm-1_per_GPa": 1.3, "kinetic_energy_and_motion": "V 43%, O 36%, Ni 21%"}, {"frequency_cm-1": 176, "symmetry": "B1g", "allowed_in": "Raman", "gruneisen_parameter": 2.2, "slope_cm-1_per_GPa": 2.3, "kinetic_energy_and_motion": "Ni 75%"}, {"frequency_cm-1": 178, "symmetry": "Ag", "allowed_in": "Raman", "gruneisen_parameter": 1.48, "slope_cm-1_per_GPa": 1.6, "kinetic_energy_and_motion": "Ni 66%, O 24%"}, {"frequency_cm-1": 180, "symmetry": "B1u", "allowed_in": "infrared", "gruneisen_parameter": 1.6, "slope_cm-1_per_GPa": 1.7, "kinetic_energy_and_motion": "Ni 60%, O 21%, V 18%"}, {"frequency_cm-1": 194, "symmetry": "B1u", "allowed_in": "infrared", "gruneisen_parameter": 0.96, "slope_cm-1_per_GPa": 1.1, "kinetic_energy_and_motion": "Ni 43%, O 30%, V 27%"}, {"frequency_cm-1": 197, "symmetry": "B3g", "allowed_in": "Raman", "gruneisen_parameter": 1.21, "slope_cm-1_per_GPa": 1.4, "kinetic_energy_and_motion": "O 49%, Ni 36%, V 15%"}, {"frequency_cm-1": 217, "symmetry": "B3u", "allowed_in": "infrared", "gruneisen_parameter": 2.28, "slope_cm-1_per_GPa": 2.9, "kinetic_energy_and_motion": "Ni 43%, O 40%, V 17%"}, {"frequency_cm-1": 218, "symmetry": "B2u", "allowed_in": "infrared", "gruneisen_parameter": 1.66, "slope_cm-1_per_GPa": 2.1, "kinetic_energy_and_motion": "O 62%, V 31%"}, {"frequency_cm-1": 218, "symmetry": "B1g", "allowed_in": "Raman", "gruneisen_parameter": 0.97, "slope_cm-1_per_GPa": 1.2, "kinetic_energy_and_motion": "Ni 44%, O 41%, V 15%"}, {"frequency_cm-1": 223, "symmetry": "B3g", "allowed_in": "Raman", "gruneisen_parameter": 1.4, "slope_cm-1_per_GPa": 1.9, "kinetic_energy_and_motion": "Ni 46%, V 33%, O 21%"}, {"frequency_cm-1": 225, "symmetry": "Au", "allowed_in": "neither Raman nor infrared", "gruneisen_parameter": 2.23, "slope_cm-1_per_GPa": 3.0, "kinetic_energy_and_motion": "Ni 39%, V 36%, O 24%"}, {"frequency_cm-1": 228, "symmetry": "B2g", "allowed_in": "Raman", "gruneisen_parameter": 1.97, "slope_cm-1_per_GPa": 2.7, "kinetic_energy_and_motion": "Ni 36%, O 34%, V 30%"}, {"frequency_cm-1": 229, "symmetry": "B3u", "allowed_in": "infrared", "gruneisen_parameter": 2.06, "slope_cm-1_per_GPa": 2.8, "kinetic_energy_and_motion": "O 37%, V 34%, Ni 29%"}, {"frequency_cm-1": 238, "symmetry": "B1u", "allowed_in": "infrared", "gruneisen_parameter": 1.78, "slope_cm-1_per_GPa": 2.5, "kinetic_energy_and_motion": "O 64%, V 32%"}, {"frequency_cm-1": 239, "symmetry": "B1g", "allowed_in": "Raman", "gruneisen_parameter": 1.77, "slope_cm-1_per_GPa": 2.5, "kinetic_energy_and_motion": "V 46%, O 30%, Ni 24%"}, {"frequency_cm-1": 245, "symmetry": "Au", "allowed_in": "neither Raman nor infrared", "gruneisen_parameter": 1.45, "slope_cm-1_per_GPa": 2.1, "kinetic_energy_and_motion": "V 60%, O 40%"}, {"frequency_cm-1": 251, "symmetry": "B3g", "allowed_in": "Raman", "gruneisen_parameter": 1.22, "slope_cm-1_per_GPa": 1.8, "kinetic_energy_and_motion": "O 69%, Ni 21%"}, {"frequency_cm-1": 254, "symmetry": "Ag", "allowed_in": "Raman", "gruneisen_parameter": 1.02, "slope_cm-1_per_GPa": 1.5, "kinetic_energy_and_motion": "V 54%, O 45%"}, {"frequency_cm-1": 261, "symmetry": "B1u", "allowed_in": "infrared", "gruneisen_parameter": 0.99, "slope_cm-1_per_GPa": 1.5, "kinetic_energy_and_motion": "O 56%, V 31%"}, {"frequency_cm-1": 262, "symmetry": "Ag", "allowed_in": "Raman", "gruneisen_parameter": 2.07, "slope_cm-1_per_GPa": 3.2, "kinetic_energy_and_motion": "O 64%, Ni 18%, V 18%"}, {"frequency_cm-1": 269, "symmetry": "B3u", "allowed_in": "infrared", "gruneisen_parameter": 1.8, "slope_cm-1_per_GPa": 2.9, "kinetic_energy_and_motion": "O 62%, Ni 31%"}, {"frequency_cm-1": 274, "symmetry": "B2u", "allowed_in": "infrared", "gruneisen_parameter": 2.34, "slope_cm-1_per_GPa": 3.8, "kinetic_energy_and_motion": "O 44%, Ni 34%, V 23%"}, {"frequency_cm-1": 280, "symmetry": "B2u", "allowed_in": "infrared", "gruneisen_parameter": 1.52, "slope_cm-1_per_GPa": 2.5, "kinetic_energy_and_motion": "O 65%, V 26%"}, {"frequency_cm-1": 285, "symmetry": "Ag", "allowed_in": "Raman", "gruneisen_parameter": 0.65, "slope_cm-1_per_GPa": 1.1, "kinetic_energy_and_motion": "O 72%, V 20%"}, {"frequency_cm-1": 286, "symmetry": "B2g", "allowed_in": "Raman", "gruneisen_parameter": 2.12, "slope_cm-1_per_GPa": 3.6, "kinetic_energy_and_motion": "O 64%, V 26%"}, {"frequency_cm-1": 291, "symmetry": "B1u", "allowed_in": "infrared", "gruneisen_parameter": 0.42, "slope_cm-1_per_GPa": 0.7, "kinetic_energy_and_motion": "O 61%, V 28%"}, {"frequency_cm-1": 293, "symmetry": "Au", "allowed_in": "neither Raman nor infrared", "gruneisen_parameter": 1.63, "slope_cm-1_per_GPa": 2.8, "kinetic_energy_and_motion": "V 44%, O 33%, Ni 23%"}, {"frequency_cm-1": 296, "symmetry": "B1g", "allowed_in": "Raman", "gruneisen_parameter": 1.28, "slope_cm-1_per_GPa": 2.2, "kinetic_energy_and_motion": "O 39%, V 36%, Ni 24%"}, {"frequency_cm-1": 306, "symmetry": "B2g", "allowed_in": "Raman", "gruneisen_parameter": 1.37, "slope_cm-1_per_GPa": 2.5, "kinetic_energy_and_motion": "O 51%, V 47%"}, {"frequency_cm-1": 307, "symmetry": "B3g", "allowed_in": "Raman", "gruneisen_parameter": 2.55, "slope_cm-1_per_GPa": 4.7, "kinetic_energy_and_motion": "O 41%, Ni 35%, V 24%"}, {"frequency_cm-1": 309, "symmetry": "B2u", "allowed_in": "infrared", "gruneisen_parameter": 0.34, "slope_cm-1_per_GPa": 0.6, "kinetic_energy_and_motion": "O 88%"}, {"frequency_cm-1": 311, "symmetry": "B3u", "allowed_in": "infrared", "gruneisen_parameter": 1.07, "slope_cm-1_per_GPa": 2.0, "kinetic_energy_and_motion": "V 59%, O 36%"}, {"frequency_cm-1": 316, "symmetry": "B1u", "allowed_in": "infrared", "gruneisen_parameter": 0.72, "slope_cm-1_per_GPa": 1.4, "kinetic_energy_and_motion": "O 79%"}, {"frequency_cm-1": 321, "symmetry": "B3g", "allowed_in": "Raman", "gruneisen_parameter": 0.59, "slope_cm-1_per_GPa": 1.1, "kinetic_energy_and_motion": "O 93%"}, {"frequency_cm-1": 325, "symmetry": "B1g", "allowed_in": "Raman", "gruneisen_parameter": 0.75, "slope_cm-1_per_GPa": 1.4, "kinetic_energy_and_motion": "O 79%, V 19%"}, {"frequency_cm-1": 329, "symmetry": "B3u", "allowed_in": "infrared", "gruneisen_parameter": -0.13, "slope_cm-1_per_GPa": -0.2, "kinetic_energy_and_motion": "O 76%, V 22%"}, {"frequency_cm-1": 333, "symmetry": "Ag", "allowed_in": "Raman", "gruneisen_parameter": 1.7, "slope_cm-1_per_GPa": 3.4, "kinetic_energy_and_motion": "O 59%, V 41%"}, {"frequency_cm-1": 339, "symmetry": "Au", "allowed_in": "neither Raman nor infrared", "gruneisen_parameter": 0.38, "slope_cm-1_per_GPa": 0.8, "kinetic_energy_and_motion": "O 91%"}, {"frequency_cm-1": 343, "symmetry": "Ag", "allowed_in": "Raman", "gruneisen_parameter": 0.59, "slope_cm-1_per_GPa": 1.2, "kinetic_energy_and_motion": "O 75%, V 22%"}, {"frequency_cm-1": 345, "symmetry": "Au", "allowed_in": "neither Raman nor infrared", "gruneisen_parameter": 0.6, "slope_cm-1_per_GPa": 1.2, "kinetic_energy_and_motion": "O 83%, V 16%"}, {"frequency_cm-1": 349, "symmetry": "B1u", "allowed_in": "infrared", "gruneisen_parameter": 1.05, "slope_cm-1_per_GPa": 2.2, "kinetic_energy_and_motion": "O 68%, Ni 20%"}, {"frequency_cm-1": 350, "symmetry": "B2g", "allowed_in": "Raman", "gruneisen_parameter": 0.31, "slope_cm-1_per_GPa": 0.6, "kinetic_energy_and_motion": "O 94%"}, {"frequency_cm-1": 356, "symmetry": "B1g", "allowed_in": "Raman", "gruneisen_parameter": 0.54, "slope_cm-1_per_GPa": 1.1, "kinetic_energy_and_motion": "O 75%, V 20%"}, {"frequency_cm-1": 369, "symmetry": "B1u", "allowed_in": "infrared", "gruneisen_parameter": 1.02, "slope_cm-1_per_GPa": 2.2, "kinetic_energy_and_motion": "O 68%, V 26%"}, {"frequency_cm-1": 370, "symmetry": "B2g", "allowed_in": "Raman", "gruneisen_parameter": 1.32, "slope_cm-1_per_GPa": 2.9, "kinetic_energy_and_motion": "O 78%, V 18%"}, {"frequency_cm-1": 371, "symmetry": "B3u", "allowed_in": "infrared", "gruneisen_parameter": 1.68, "slope_cm-1_per_GPa": 3.7, "kinetic_energy_and_motion": "O 78%"}, {"frequency_cm-1": 378, "symmetry": "Au", "allowed_in": "neither Raman nor infrared", "gruneisen_parameter": 0.51, "slope_cm-1_per_GPa": 1.1, "kinetic_energy_and_motion": "O 72%, V 28%"}, {"frequency_cm-1": 388, "symmetry": "Ag", "allowed_in": "Raman", "gruneisen_parameter": 0.88, "slope_cm-1_per_GPa": 2.0, "kinetic_energy_and_motion": "O 94%"}, {"frequency_cm-1": 388, "symmetry": "B1g", "allowed_in": "Raman", "gruneisen_parameter": 0.78, "slope_cm-1_per_GPa": 1.8, "kinetic_energy_and_motion": "O 67%, V 23%"}, {"frequency_cm-1": 398, "symmetry": "B3g", "allowed_in": "Raman", "gruneisen_parameter": 0.89, "slope_cm-1_per_GPa": 2.1, "kinetic_energy_and_motion": "O 76%, V 23%"}, {"frequency_cm-1": 399, "symmetry": "B1g", "allowed_in": "Raman", "gruneisen_parameter": 1.71, "slope_cm-1_per_GPa": 4.0, "kinetic_energy_and_motion": "O 87%"}, {"frequency_cm-1": 404, "symmetry": "Au", "allowed_in": "neither Raman nor infrared", "gruneisen_parameter": 1.46, "slope_cm-1_per_GPa": 3.5, "kinetic_energy_and_motion": "O 86%"}, {"frequency_cm-1": 408, "symmetry": "B2u", "allowed_in": "infrared", "gruneisen_parameter": 0.5, "slope_cm-1_per_GPa": 1.2, "kinetic_energy_and_motion": "O 71%, V 29%"}, {"frequency_cm-1": 410, "symmetry": "B3g", "allowed_in": "Raman", "gruneisen_parameter": 1.58, "slope_cm-1_per_GPa": 3.8, "kinetic_energy_and_motion": "O 87%"}, {"frequency_cm-1": 422, "symmetry": "Ag", "allowed_in": "Raman", "gruneisen_parameter": 1.09, "slope_cm-1_per_GPa": 2.7, "kinetic_energy_and_motion": "O 92%"}, {"frequency_cm-1": 427, "symmetry": "B1u", "allowed_in": "infrared", "gruneisen_parameter": 1.22, "slope_cm-1_per_GPa": 3.1, "kinetic_energy_and_motion": "O 87%"}, {"frequency_cm-1": 432, "symmetry": "B3u", "allowed_in": "infrared", "gruneisen_parameter": 0.29, "slope_cm-1_per_GPa": 0.7, "kinetic_energy_and_motion": "O 92%"}, {"frequency_cm-1": 433, "symmetry": "B2u", "allowed_in": "infrared", "gruneisen_parameter": 1.47, "slope_cm-1_per_GPa": 3.8, "kinetic_energy_and_motion": "O 97%"}, {"frequency_cm-1": 440, "symmetry": "B2g", "allowed_in": "Raman", "gruneisen_parameter": 0.52, "slope_cm-1_per_GPa": 1.4, "kinetic_energy_and_motion": "O 94%"}, {"frequency_cm-1": 460, "symmetry": "B1g", "allowed_in": "Raman", "gruneisen_parameter": 1.1, "slope_cm-1_per_GPa": 3.0, "kinetic_energy_and_motion": "O 98%"}, {"frequency_cm-1": 462, "symmetry": "B3g", "allowed_in": "Raman", "gruneisen_parameter": 0.62, "slope_cm-1_per_GPa": 1.7, "kinetic_energy_and_motion": "O 77%, V 23%"}, {"frequency_cm-1": 468, "symmetry": "B2u", "allowed_in": "infrared", "gruneisen_parameter": 0.66, "slope_cm-1_per_GPa": 1.8, "kinetic_energy_and_motion": "O 93%"}, {"frequency_cm-1": 469, "symmetry": "B3u", "allowed_in": "infrared", "gruneisen_parameter": 1.73, "slope_cm-1_per_GPa": 4.8, "kinetic_energy_and_motion": "O 90%"}, {"frequency_cm-1": 472, "symmetry": "Au", "allowed_in": "neither Raman nor infrared", "gruneisen_parameter": 1.04, "slope_cm-1_per_GPa": 2.9, "kinetic_energy_and_motion": "O 97%"}, {"frequency_cm-1": 479, "symmetry": "B2g", "allowed_in": "Raman", "gruneisen_parameter": 1.43, "slope_cm-1_per_GPa": 4.1, "kinetic_energy_and_motion": "O 92%"}, {"frequency_cm-1": 480, "symmetry": "Ag", "allowed_in": "Raman", "gruneisen_parameter": 1.79, "slope_cm-1_per_GPa": 5.1, "kinetic_energy_and_motion": "O 94%"}, {"frequency_cm-1": 489, "symmetry": "B3u", "allowed_in": "infrared", "gruneisen_parameter": 1.21, "slope_cm-1_per_GPa": 3.5, "kinetic_energy_and_motion": "O 89%"}, {"frequency_cm-1": 490, "symmetry": "B2g", "allowed_in": "Raman", "gruneisen_parameter": 1.1, "slope_cm-1_per_GPa": 3.2, "kinetic_energy_and_motion": "O 89%"}, {"frequency_cm-1": 491, "symmetry": "B1u", "allowed_in": "infrared", "gruneisen_parameter": 1.78, "slope_cm-1_per_GPa": 5.2, "kinetic_energy_and_motion": "O 92%"}, {"frequency_cm-1": 494, "symmetry": "B3g", "allowed_in": "Raman", "gruneisen_parameter": 1.08, "slope_cm-1_per_GPa": 3.1, "kinetic_energy_and_motion": "O 79%, V 21%"}, {"frequency_cm-1": 495, "symmetry": "B2u", "allowed_in": "infrared", "gruneisen_parameter": 1.08, "slope_cm-1_per_GPa": 3.2, "kinetic_energy_and_motion": "O 71%, V 29%"}, {"frequency_cm-1": 507, "symmetry": "B1g", "allowed_in": "Raman", "gruneisen_parameter": 1.77, "slope_cm-1_per_GPa": 5.3, "kinetic_energy_and_motion": "O 83%, V 16%"}, {"frequency_cm-1": 531, "symmetry": "Au", "allowed_in": "neither Raman nor infrared", "gruneisen_parameter": 1.61, "slope_cm-1_per_GPa": 5.1, "kinetic_energy_and_motion": "O 89%"}, {"frequency_cm-1": 587, "symmetry": "B1u", "allowed_in": "infrared", "gruneisen_parameter": 0.19, "slope_cm-1_per_GPa": 0.7, "kinetic_energy_and_motion": "O 90%; stretches V–O"}, {"frequency_cm-1": 590, "symmetry": "Ag", "allowed_in": "Raman", "gruneisen_parameter": 0.18, "slope_cm-1_per_GPa": 0.6, "kinetic_energy_and_motion": "O 91%; stretches V–O"}, {"frequency_cm-1": 599, "symmetry": "Au", "allowed_in": "neither Raman nor infrared", "gruneisen_parameter": 0.59, "slope_cm-1_per_GPa": 2.1, "kinetic_energy_and_motion": "O 81%, V 19%; stretches V–O"}, {"frequency_cm-1": 600, "symmetry": "B1g", "allowed_in": "Raman", "gruneisen_parameter": 0.58, "slope_cm-1_per_GPa": 2.1, "kinetic_energy_and_motion": "O 80%, V 20%; stretches V–O"}, {"frequency_cm-1": 632, "symmetry": "B3g", "allowed_in": "Raman", "gruneisen_parameter": 1.13, "slope_cm-1_per_GPa": 4.2, "kinetic_energy_and_motion": "O 96%; stretches V–O"}, {"frequency_cm-1": 645, "symmetry": "B2u", "allowed_in": "infrared", "gruneisen_parameter": 1.1, "slope_cm-1_per_GPa": 4.2, "kinetic_energy_and_motion": "O 96%; stretches V–O"}, {"frequency_cm-1": 657, "symmetry": "B3u", "allowed_in": "infrared", "gruneisen_parameter": 0.24, "slope_cm-1_per_GPa": 0.9, "kinetic_energy_and_motion": "O 73%, V 27%; stretches V–O"}, {"frequency_cm-1": 695, "symmetry": "B1u", "allowed_in": "infrared", "gruneisen_parameter": 0.47, "slope_cm-1_per_GPa": 1.9, "kinetic_energy_and_motion": "O 72%, V 28%; stretches V–O"}, {"frequency_cm-1": 704, "symmetry": "B2g", "allowed_in": "Raman", "gruneisen_parameter": 0.47, "slope_cm-1_per_GPa": 2.0, "kinetic_energy_and_motion": "O 80%, V 20%; stretches V–O"}, {"frequency_cm-1": 718, "symmetry": "B3u", "allowed_in": "infrared", "gruneisen_parameter": 0.76, "slope_cm-1_per_GPa": 3.2, "kinetic_energy_and_motion": "O 75%, V 24%; stretches V–O"}, {"frequency_cm-1": 723, "symmetry": "Ag", "allowed_in": "Raman", "gruneisen_parameter": 0.43, "slope_cm-1_per_GPa": 1.9, "kinetic_energy_and_motion": "O 72%, V 28%; stretches V–O"}, {"frequency_cm-1": 730, "symmetry": "Au", "allowed_in": "neither Raman nor infrared", "gruneisen_parameter": 0.77, "slope_cm-1_per_GPa": 3.4, "kinetic_energy_and_motion": "O 78%, V 22%; stretches V–O"}, {"frequency_cm-1": 731, "symmetry": "B1g", "allowed_in": "Raman", "gruneisen_parameter": 0.68, "slope_cm-1_per_GPa": 3.0, "kinetic_energy_and_motion": "O 80%, V 20%; stretches V–O"}, {"frequency_cm-1": 766, "symmetry": "B3g", "allowed_in": "Raman", "gruneisen_parameter": 0.34, "slope_cm-1_per_GPa": 1.6, "kinetic_energy_and_motion": "O 74%, V 26%; stretches V–O"}, {"frequency_cm-1": 769, "symmetry": "B2u", "allowed_in": "infrared", "gruneisen_parameter": 0.43, "slope_cm-1_per_GPa": 2.0, "kinetic_energy_and_motion": "O 71%, V 29%; stretches V–O"}, {"frequency_cm-1": 821, "symmetry": "B2u", "allowed_in": "infrared", "gruneisen_parameter": 0.6, "slope_cm-1_per_GPa": 2.9, "kinetic_energy_and_motion": "O 89%; stretches V–O"}, {"frequency_cm-1": 825, "symmetry": "Au", "allowed_in": "neither Raman nor infrared", "gruneisen_parameter": 0.53, "slope_cm-1_per_GPa": 2.6, "kinetic_energy_and_motion": "O 92%; stretches V–O"}, {"frequency_cm-1": 833, "symmetry": "B1g", "allowed_in": "Raman", "gruneisen_parameter": 0.61, "slope_cm-1_per_GPa": 3.0, "kinetic_energy_and_motion": "O 91%; stretches V–O"}, {"frequency_cm-1": 833, "symmetry": "B3g", "allowed_in": "Raman", "gruneisen_parameter": 0.69, "slope_cm-1_per_GPa": 3.4, "kinetic_energy_and_motion": "O 88%; stretches V–O"}, {"frequency_cm-1": 855, "symmetry": "B3u", "allowed_in": "infrared", "gruneisen_parameter": 0.5, "slope_cm-1_per_GPa": 2.5, "kinetic_energy_and_motion": "O 89%; stretches V–O"}, {"frequency_cm-1": 859, "symmetry": "B2g", "allowed_in": "Raman", "gruneisen_parameter": 0.45, "slope_cm-1_per_GPa": 2.3, "kinetic_energy_and_motion": "O 86%; stretches V–O"}, {"frequency_cm-1": 881, "symmetry": "B1u", "allowed_in": "infrared", "gruneisen_parameter": 0.44, "slope_cm-1_per_GPa": 2.3, "kinetic_energy_and_motion": "O 76%, V 24%; stretches V–O"}, {"frequency_cm-1": 899, "symmetry": "Ag", "allowed_in": "Raman", "gruneisen_parameter": 0.46, "slope_cm-1_per_GPa": 2.5, "kinetic_energy_and_motion": "O 78%, V 22%; stretches V–O"}, {"frequency_cm-1": 902, "symmetry": "B2g", "allowed_in": "Raman", "gruneisen_parameter": 0.46, "slope_cm-1_per_GPa": 2.5, "kinetic_energy_and_motion": "O 75%, V 24%; stretches V–O"}], "bulk_modulus_GPa": 168, "percent_change_of_axes_for_1_percent_of_volume": {"a": 0.34, "b": 0.38, "c": 0.28}}, "ground_state": {"method": "r²SCAN+U", "program": "dft", "energy_above_hull_meV_per_atom": 7, "magnetic_order": "ferromagnetic", "kind_of_order_is_decided_in_this_method": false}, "notes_on_the_results": {"notes": ["A separate calculation of its harmonic spectrum, by frozen waves, found no imaginary mode at its own wavevectors.", "The remaining notes are on the crystal's structure and ground state.", "Another structure of this formula, a measured one (COD 2002496) in space group P-1, lies 7 meV per atom below the crystal.", "The magnetic order is undecided, since the lowest states are too close to rank with confidence."]}, "run_times": {"this_property": ["r²SCAN+U relaxation in a fixed cell, 6 runs (36 atoms, 120 k-points, spin-polarised): from 54 s (3 steps) to 3.6 min (6 steps) on 16 vCPUs, summing to 11 min.", "r²SCAN+U finite-difference Γ-point phonons with their ground state, 3 runs (36 atoms, 48 k-points, spin-polarised): 15 to 16 min each on 16 vCPUs (AMD EPYC), summing to 47 min.", "Together these used 16 vCPU-hours."]}}